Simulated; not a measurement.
{"formula": "BeAs2", "space_group": "P2_1/c", "property": "Seebeck coefficient against doping and temperature", "of": {"carriers": "electrons"}, "method": {"name": "Boltzmann equation at a constant relaxation time, on HSE06's bands with spin–orbit coupling, as our own script fitted them to its levels and r²SCAN's", "program": "The DFT code and BoltzTraP2 26.3.1", "known_error": "In our only tests with gaps over 1 eV in r²SCAN, on three oxides and TiCoSb, whose gaps reach 2.2 eV, it fell short of all 14 measured coefficients, typically by a third. Our checks add no k-points between the lines that a note describes, so a value can occasionally be off by several times what they show, above all where many bands cross near an edge, as in a supercell."}, "notes": ["Each mass is that of one parabolic band with as many electrons and the same conductivity or Seebeck coefficient.", "The values without an axis are for grains of all orientations side by side. In so low a symmetry the axes are the conductivity's principal ones, which are found anew at each doping and temperature.", "While one sign of carrier conducts, the coefficient depends on how the relaxation time changes with energy, and not on its length. The second set of values has scattering in proportion to the density of states, which in doped crystals missed measurements by more, nearly always falling short, and sometimes had the wrong sign.", "The highest power factor is sought among the dopings of 10¹⁷ to 10²¹ per cm³ that give the coefficient the carriers' own sign, and leave the Fermi level within 0.5 eV of the gap.", "Doping only moves the Fermi level in the static crystal's bands, which is crude at 10²¹ per cm³. Phonon drag and polarons are left out, and whether the crystal can be so doped or so heated isn't calculated."], "structure": {"cell": {"a": 8.656, "b": 7.284, "c": 7.528, "beta": 102.58}, "sites": [["Be", "4e", 0.0925, 0.2488, 0.3983], ["Be", "4e", 0.3852, 0.5955, 0.7214], ["As", "4e", 0.0465, 0.7472, 0.3865], ["As", "4e", 0.241, 0.5046, 0.4462], ["As", "4e", 0.2394, 0.5073, 0.9234], ["As", "4e", 0.3983, 0.5861, 0.224]], "relaxed_in": "r²SCAN", "starting_structure": "a guess, made by putting other elements into another crystal's structure, and relaxing or resizing it with learned potentials"}, "values": {"net_doping_per_cm3": [1e+18, 1e+19, 1e+20, 1e+21], "seebeck_coefficient_microvolt_per_K": {"300 K": [-553, -356, -173, -27], "600 K": [-633, -435, -240, -62], "900 K": [-671, -474, -276, -91]}, "seebeck_coefficient_with_scattering_by_density_of_states_microvolt_per_K": {"300 K": [-493, -300, -138, -10], "600 K": [-603, -406, -217, -33], "900 K": [-644, -448, -252, -59]}, "seebeck_coefficient_by_axis_microvolt_per_K": {"best conducting": {"300 K": [-557, -360, -177, -26], "600 K": [-636, -438, -242, -58], "900 K": [-671, -474, -276, -86]}, "second": {"300 K": [-531, -335, -152, -29], "600 K": [-611, -413, -220, -75], "900 K": [-661, -465, -270, -115]}, "third": {"300 K": [-558, -362, -178, -35], "600 K": [-640, -442, -247, -75], "900 K": [-683, -485, -288, -108]}}, "conductivity_over_relaxation_time_1e18_per_ohm_m_s": {"300 K": [0.067, 0.66, 6.2, 53], "600 K": [0.06, 0.6, 5.9, 50], "900 K": [0.056, 0.56, 5.5, 47]}, "conductivity_over_relaxation_time_by_axis_1e18_per_ohm_m_s": {"best conducting": {"300 K": [0.15, 1.5, 14, 130], "600 K": [0.14, 1.4, 14, 120], "900 K": [0.13, 1.3, 13, 110]}, "second": {"300 K": [0.033, 0.32, 2.8, 16], "600 K": [0.025, 0.24, 2.3, 16], "900 K": [0.021, 0.21, 2.0, 17]}, "third": {"300 K": [0.016, 0.15, 1.5, 14], "600 K": [0.015, 0.15, 1.5, 14], "900 K": [0.014, 0.14, 1.4, 13]}}, "undoped_seebeck_coefficient_microvolt_per_K": {"600 K": 73, "900 K": 22}, "undoped_seebeck_coefficient_with_scattering_by_density_of_states_microvolt_per_K": {"600 K": 498, "900 K": 278}, "undoped_seebeck_coefficient_by_axis_microvolt_per_K": {"best conducting": {"600 K": 20, "900 K": -30}, "second": {"600 K": 442, "900 K": 332}, "third": {"600 K": -458, "900 K": -287}}, "undoped_conductivity_over_relaxation_time_1e18_per_ohm_m_s": {"600 K": 1.8e-05, "900 K": 0.0027}, "undoped_conductivity_over_relaxation_time_by_axis_1e18_per_ohm_m_s": {"best conducting": {"600 K": 4e-05, "900 K": 0.0061}, "second": {"600 K": 1e-05, "900 K": 0.0015}, "third": {"600 K": 3e-06, "900 K": 0.00051}}, "undoped_carriers_of_each_sign_per_cm3": {"600 K": 140000000000000.0, "900 K": 2.3e+16}, "fermi_level_above_the_conduction_band_bottom_eV": {"300 K": [-0.1, -0.04, 0.03, 0.24], "600 K": [-0.26, -0.14, -0.01, 0.23], "900 K": [-0.43, -0.25, -0.06, 0.21]}, "conductivity_mass_in_electron_masses": {"300 K": [0.42, 0.43, 0.45, 0.53], "600 K": [0.47, 0.47, 0.48, 0.56], "900 K": [0.5, 0.51, 0.51, 0.6]}, "seebeck_mass_in_electron_masses": {"300 K": [1.6, 1.6, 1.6, 0.92], "600 K": [1.5, 1.5, 1.4, 1.0], "900 K": [1.3, 1.3, 1.3, 1.1]}, "highest_power_factor_over_relaxation_time_1e10_W_per_m_K2_s": {"300 K": 19, "600 K": 39, "900 K": 54}, "doping_at_that_power_factor_per_cm3": {"300 K": 2e+20, "600 K": 2e+20, "900 K": 3e+20}, "seebeck_coefficient_at_that_power_factor_microvolt_per_K": {"300 K": -141, "600 K": -167, "900 K": -173}, "gap_of_these_bands_eV": 1.4}, "ground_state": {"method": "r²SCAN", "program": "dft", "energy_above_hull_meV_per_atom": 0, "magnetic_order": "none"}, "notes_on_the_results": {"notes": ["The bands are r²SCAN's, corrected by a fit to HSE06's own levels at 36 k-points. Near the edges the fit misses a point that is left out of it by about 7 meV, on average.", "The bands have a gap of 1.40 eV, against a gap of 1.00 eV in r²SCAN with spin–orbit coupling.", "Within 0.3 eV of their bottom, the conduction bands have minima at Γ (one valley), at the zone-boundary point k = (0.5, 0.5, 0) (one valley, shared by 2 bands), at Γ (one valley, 0.08 eV higher) and at a point near k = (0.15, 0.33, 0.31) (4 valleys, 0.28 eV higher). Here k is in the reciprocal axes of the conventional cell. Valleys with a barrier of under 15 meV between them count as one. Where two bands cross, the interpolation can make the crossing look like a valley.", "The sums count the calculated bands' states within 1.2 eV of the band edges, with BoltzTraP2's limit on the Fermi function's argument (fd._FD_XMAX) set to 60. For the second set, our script finds the mean squared velocity at each energy in bins of 0.005 meV, on up to eight randomly shifted k-meshes.", "BoltzTraP2 interpolated the bands from 1,000 k-points that symmetry leaves distinct, and misses further points near the edges by about 1 meV. The crystal's lattice planes lie up to 8.4 Å apart, so each k-point near a band edge was put on a line of 12 across the zone, at right angles to those planes. As a check, the sums were repeated with lines of half as many, and with a Fourier series that is smoother from one line to the next, each time with other random shifts. That changes the given tables of Seebeck coefficients and conductivities by 4% or less, with a coefficient's size taken as at least 86 μV/K and at most 500.", "The undoped values hang on the gap, and the coefficient above all on the assumption that electrons and holes have the same relaxation time. At 600 and 900 K they hold only for a perfect crystal, since a real one's defects can outnumber so few carriers. At 300 K so few carriers cross the gap that they aren't given.", "The remaining notes are on the crystal's structure and ground state.", "At its size, the gap in r²SCAN is typically 20 to 40% too narrow, by our tests, and can be under half the real one."]}, "run_times": {"this_property": ["r²SCAN+SOC single point with band energies, 13 runs (24 atoms, 24 k-points): from 23 s (bands at 21 k-points) to 2.0 min (bands at 53 k-points) on 16 vCPUs, summing to 12 min.", "Gaussian-process model of a hybrid's correction to the bands, 3 runs: 2 s each on 4 vCPUs (AMD EPYC), summing to 6 s.", "HSE06+SOC single point with band energies, 5 runs (24 atoms, 12 k-points, bands at 6 k-points, light settings): 82 s to 4.5 min each on 32 vCPUs, summing to 15 min.", "r²SCAN+SOC single point with band energies, 10 runs (24 atoms, 24 k-points): from 1.8 min to 4.9 min (both of those: bands at 56 k-points) on 16 vCPUs (Intel Xeon), summing to 31 min.", "BoltzTraP2, band interpolation and Boltzmann transport, 3 runs (24 atoms, 12 bands): from 26 s (1,000 irreducible k-points) to 45 s (747 irreducible k-points) on 4 vCPUs (AMD EPYC), summing to 1.8 min.", "BoltzTraP2, band interpolation and search for valleys (24 atoms, 12 bands, 443 irreducible k-points): 14 s on 4 vCPUs (AMD EPYC).", "Together these used 19 vCPU-hours."]}}